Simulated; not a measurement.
{"title": "Co-reactant's ligand exchange, on α-cristobalite SiO₂(101) with 4.9 single silanols per nm²: first Hf(OMe)₄ monomer binds at O–H and loses OMe as MeOH; and in this step H₂O replaces the grafted group's OMe with OH, releasing MeOH", "sort": "co-reactant's ligand exchange", "process": "Steps of this sort occur in a co-reactant's half-cycle of atomic layer deposition. These molecules and this surface are one of many combinations that were calculated for comparison, and need not be a working process.", "equation": "O–Hf(OMe)₃* + H₂O → O–Hf(OH)(OMe)₂* + MeOH", "notation": "A star marks what is bound to the surface. The atoms before a grafted atom count the surface's hydrogens that its ligands have taken, and it may be bonded to more. OMe is methoxo.", "surface": "α-cristobalite SiO₂(101) with 4.9 single silanols per nm², carrying the product of O–H* + Hf(OMe)₄ → O–Hf(OMe)₃* + MeOH. Its Hf atom is bonded to one O and one OH of the face's own", "molecules": ["Hf(OMe)₄, tetramethoxohafnium", "H₂O, water", "MeOH, methanol"], "series": [{"series": "on several surfaces: first Hf(OMe)₄ monomer binds at X–H and loses OMe as MeOH; and in this step H₂O replaces the grafted group's OMe with OH, releasing MeOH", "what_changes": "the surface", "here": "α-cristobalite SiO₂(101) with 4.9 single silanols per nm²"}, {"series": "on α-cristobalite SiO₂(101) with 4.9 single silanols per nm²: first M(OMe)₄ binds at O–H and loses OMe as MeOH; and in this step H₂O replaces the grafted group's OMe with OH, releasing MeOH", "what_changes": "the central atom M", "here": "Hf"}, {"series": "on α-cristobalite SiO₂(101) with 4.9 single silanols per nm²: first HfL₄ binds at O–H and loses L as HL; and in this step H₂O replaces the grafted group's L with OH, releasing HL", "what_changes": "the ligand L", "here": "OMe"}, {"series": "on α-cristobalite SiO₂(101) with 4.9 single silanols per nm²: first Hf(OMe)₄ monomer binds at O–H and loses OMe as MeOH; and in this step HY replaces the grafted group's OMe with Y, releasing MeOH", "what_changes": "the molecule HY", "here": "H₂O"}, {"series": "on α-cristobalite SiO₂(101) with 4.9 single silanols per nm²: first Hf(OMe)₄ monomer binds at O–H and loses OMe as MeOH; and in this step H₂O replaces the grafted group's OMe with OH, releasing MeOH, with or without a helper, whose own adsorption counts in energies from the gas", "what_changes": "the helping molecule", "here": "none"}], "method": {"slab": "The slab was cut from the bulk crystal, with two sheets of tetrahedra. Its lowest layers are held at the bulk's places, and their cut bonds are capped with H. Its top was annealed with the learned potential PET-MAD-S 1.6, and r²SCAN+rVV10 then chose among several forms. The cell has r²SCAN+rVV10's own lattice constants. For this record DFT relaxed all but the 40 held atoms of the slab's 127 (HfSi₃₂C₃H₂₄O₆₇), in a periodic cell of 12.86 by 12.86 Å at 99° (1.63 nm²) that is 25 Å high.", "dft": "Plane-wave PAW DFT in our DFT code, with a cutoff of 540 eV (around which the plane waves fade out), the Γ point alone, Gaussian smearing of 0.01 eV and a dipole correction. Each gas is one molecule in a box, at the same cutoff. Structures were converged on r²SCAN+rVV10's own forces, to 0.03 eV/Å unless a doubt says otherwise, by our optimiser, in which a learned potential only chooses the next point. Each energy is then a single point with a search for lower electronic states, magnetic ones included. The values in HSE06-D3(BJ), rev-vdW-DF2, RPBE and ωB97M-V are such single points on r²SCAN+rVV10's structures, and not those methods' own minima or saddles. RPBE has no dispersion term, so can put a state that dispersion binds, as it does a large adsorbed molecule, far too high.", "search": "Paths were searched with the potential PET-MAD (PET-MAD-S 1.6, learned from r²SCAN without spin), with D3(BJ) added. From 9 choices of reacting atoms it relaxed 221 poses with the bonds half made, tried to climb from 32 of them to saddles, and drove the bonds from 20 other starts, and found 46 paths, repeats included. The choices were of these sorts: at the grafted Hf, with the molecule's hydrogen going straight to the OMe; at the grafted Hf, with the molecule's proton passed on by an OH bonded to one Si; at the grafted Hf, with the molecule's proton passed on by an OH bonded to one Hf and one Si. A second learned potential made 180 further searches for saddles and relaxed 200 poses of the adsorbed gas. 9 of the lowest paths were then tried in DFT. The record gives one that runs downhill from the gas if there is one, and otherwise the lowest, preferring those without side reactions. Each saddle has a negative curvature in DFT, and was followed down on both sides. A lower path, or another reaction altogether, may exist. Any barrier between the gas and the path's start wasn't searched for in DFT.", "zero_point_terms": "They are harmonic, from the vibrations of 14 atoms at and around the reacting bonds, with all the others held. Each is for r²SCAN+rVV10's own states, and needn't suit a method whose value is between others.", "warnings": "The optimiser's points go through the program's interface for dynamics, which can warn of a trajectory's energy whenever the search jumps to an unrelated structure. A real change of electronic state at a given structure shows against its single point, and is then listed as a doubt."}, "known_errors": ["This sort of step missed our check against measurements. Against 4 measured apparent activation energies, of silanes with silica's OH and of water with Al–CH₃, with zero-point terms added, r²SCAN+rVV10 was off by 0.27 eV on average (31% of their mean size), and too low in 2. On the same structures the error was 0.26 eV (30%) in HSE06-D3(BJ), 0.28 eV (33%) in rev-vdW-DF2, 0.48 eV (56%) in RPBE. Of 5 differences over 0.3 eV between those cases, r²SCAN+rVV10 had the right sign in 3, and was off by 0.45 eV (55%) on average. One reference was measured in supercritical CO₂, and one is our slope through two measured rates. No barrier of a metal precursor, or on a nitride, was checked. As a rough test of energies, one molecule's ligand exchanges in r²SCAN+rVV10 released this share of a whole cycle's measured heat, which includes the film's condensation: 72% for Al₂O₃.", "In 97 random steps of this kind, searched with one potential, a second search with twice the tries found a path more than 0.1 eV lower, or one with no barrier, in 16, where barriers averaged 0.9 eV. Three slower ones hadn't ended, and neither search can find a mechanism that wasn't among its routes.", "On our structures, mostly of non-metals, VASP's single points repeated 133 of r²SCAN+rVV10's barriers to 0.008 eV on average (1% of their mean size), and 159 reaction energies to 0.012 eV (1%). A finer k-mesh moved such values by under 0.01 eV on average (under 1%), and by 0.17 eV at most.", "Energies are electronic ones, extrapolated to no smearing, with no zero-point, thermal or entropy terms and no spin–orbit coupling. They hold for this slab and coverage, and the slab's size wasn't varied for this case."], "reacting_bonds": {"site_and_mechanism": "at the grafted Hf, with the molecule's hydrogen going straight to the OMe", "bonds_to_form": ["H129–O124", "Hf112–O128"], "bonds_to_break": ["O128–H129"], "bonds_free_to_break_or_stay": ["Hf112–O124"]}, "outcome": "One saddle was found on the path. The path's largest rise is from the adsorbed complex to the products apart.", "values": [{"quantity": "barrier", "definition": "The energy of the saddle less that of the adsorbed complex. The path itself starts 0.12 eV above the latter, and no barrier between those two was calculated.", "eV": {"r²SCAN+rVV10": 0.34, "HSE06-D3(BJ)": 0.35, "rev-vdW-DF2": 0.32, "RPBE": 0.39, "ωB97M-V": 0.41}, "agreement": "The slab's 4 methods with dispersion span 0.09 eV, or 26% of r²SCAN+rVV10's value.", "zero_point_term_to_add_eV": {"r²SCAN+rVV10": -0.1}}, {"quantity": "saddle's energy from the gas", "definition": "The energy of the saddle less that of the reactants apart. It's negative where the saddle lies below the gas's level.", "eV": {"r²SCAN+rVV10": -0.59, "HSE06-D3(BJ)": -0.46, "rev-vdW-DF2": -0.5, "RPBE": 0.03, "ωB97M-V": -0.48}, "agreement": "The slab's 4 methods with dispersion agree on the sign, and span 0.13 eV, or 22% of r²SCAN+rVV10's value.", "zero_point_term_to_add_eV": {"r²SCAN+rVV10": 0.0}}, {"quantity": "reverse barrier", "definition": "The energy of the saddle less that of the path's end.", "eV": {"r²SCAN+rVV10": 0.2, "HSE06-D3(BJ)": 0.23, "rev-vdW-DF2": 0.19, "RPBE": 0.24, "ωB97M-V": 0.33}, "agreement": "The slab's 4 methods with dispersion span 0.14 eV, or 70% of r²SCAN+rVV10's value.", "zero_point_term_to_add_eV": {"r²SCAN+rVV10": -0.11}}, {"quantity": "largest rise", "definition": "Each method's own largest rise from one state to a later one, between the reactants and the products, among the states that it calculated. In r²SCAN+rVV10 it's from the adsorbed complex to the products apart.", "eV": {"r²SCAN+rVV10": 0.96, "HSE06-D3(BJ)": 0.83, "rev-vdW-DF2": 0.85, "RPBE": 0.39, "ωB97M-V": 0.92}, "agreement": "The slab's 4 methods with dispersion span 0.13 eV, or 14% of r²SCAN+rVV10's value.", "zero_point_term_to_add_eV": {"r²SCAN+rVV10": -0.05}}, {"quantity": "adsorption energy", "definition": "The energy of the adsorbed complex less that of the reactants apart. It's negative where the gas binds, before it reacts. Only places near the reacting sites were searched.", "eV": {"r²SCAN+rVV10": -0.93, "HSE06-D3(BJ)": -0.81, "rev-vdW-DF2": -0.82, "RPBE": -0.36, "ωB97M-V": -0.89}, "agreement": "The slab's 4 methods with dispersion agree on the sign, and span 0.12 eV, or 13% of r²SCAN+rVV10's value. RPBE, without dispersion, has the same sign as r²SCAN+rVV10.", "zero_point_term_to_add_eV": {"r²SCAN+rVV10": 0.1}}, {"quantity": "reaction energy", "definition": "The energy of the products apart less that of the reactants apart. It's negative where the step releases energy. The surface after was relaxed from this path's end, and may not be in its lowest form.", "eV": {"r²SCAN+rVV10": 0.03, "HSE06-D3(BJ)": 0.02, "rev-vdW-DF2": 0.03, "RPBE": -0.08, "ωB97M-V": 0.03}, "agreement": "The slab's 4 methods with dispersion agree on the sign, and span 0.01 eV.", "zero_point_term_to_add_eV": {"r²SCAN+rVV10": 0.05}}, {"quantity": "reaction energy before anything leaves", "definition": "The energy of the path's end less that of the reactants apart.", "eV": {"r²SCAN+rVV10": -0.79, "HSE06-D3(BJ)": -0.69, "rev-vdW-DF2": -0.69, "RPBE": -0.21, "ωB97M-V": -0.81}, "agreement": "The slab's 4 methods with dispersion agree on the sign, and span 0.12 eV, or 15% of r²SCAN+rVV10's value. RPBE, without dispersion, has the same sign as r²SCAN+rVV10.", "zero_point_term_to_add_eV": {"r²SCAN+rVV10": 0.1}}, {"quantity": "desorption energy of what leaves", "definition": "The energy of the products apart less that of the path's end. It includes the surface's relaxation afterwards, and no barrier to it was searched for.", "eV": {"r²SCAN+rVV10": 0.82, "HSE06-D3(BJ)": 0.71, "rev-vdW-DF2": 0.72, "RPBE": 0.13, "ωB97M-V": 0.84}, "agreement": "The slab's 4 methods with dispersion agree on the sign, and span 0.13 eV, or 16% of r²SCAN+rVV10's value. RPBE, without dispersion, has the same sign as r²SCAN+rVV10.", "zero_point_term_to_add_eV": {"r²SCAN+rVV10": -0.06}}], "rate_constants": {"about": "log₁₀ of rates in s⁻¹ over one saddle at one site, by harmonic transition-state theory. Each takes its method's energies, and r²SCAN+rVV10's quantum vibrations of the atoms that the zero-point terms cover, with those under 50 cm⁻¹ raised to that. The spread is that of the methods with dispersion. It isn't the whole error, since tunnelling, other paths, anharmonic motion and the other atoms' entropy are left out. None is given where a barrier is too low for the theory, or from a molecule that the method binds by under 3kT. They haven't been checked against measurements, and aren't rates of growth or etching.", "tables": [{"of": "From the adsorbed complex over the saddle. The molecule can desorb instead, so this doesn't rank gases by how readily they react. The products lie above this saddle, so the whole step can be far slower.", "rates": [{"celsius": 100, "log10_per_second": {"r²SCAN+rVV10": 9.1, "HSE06-D3(BJ)": 8.9, "rev-vdW-DF2": 9.3, "RPBE": 8.3, "ωB97M-V": 8.1}, "spread_in_decades": 1.2}, {"celsius": 200, "log10_per_second": {"r²SCAN+rVV10": 9.8, "HSE06-D3(BJ)": 9.6, "rev-vdW-DF2": 10.0, "RPBE": 9.2, "ωB97M-V": 9.0}, "spread_in_decades": 1.0}, {"celsius": 300, "log10_per_second": {"r²SCAN+rVV10": 10.2, "HSE06-D3(BJ)": 10.1, "rev-vdW-DF2": 10.4, "RPBE": 9.7, "ωB97M-V": 9.6}, "spread_in_decades": 0.8}, {"celsius": 400, "log10_per_second": {"r²SCAN+rVV10": 10.5, "HSE06-D3(BJ)": 10.4, "rev-vdW-DF2": 10.7, "RPBE": 10.1, "ωB97M-V": 10.0}, "spread_in_decades": 0.7}]}, {"of": "Backwards from the path's end over the saddle. The molecule can desorb instead, so this doesn't rank gases by how readily they react.", "rates": [{"celsius": 100, "log10_per_second": {"r²SCAN+rVV10": 11.1, "HSE06-D3(BJ)": 10.8, "rev-vdW-DF2": 11.3, "RPBE": null, "ωB97M-V": 9.5}, "spread_in_decades": 1.8}, {"celsius": 200, "log10_per_second": {"r²SCAN+rVV10": 11.4, "HSE06-D3(BJ)": 11.1, "rev-vdW-DF2": 11.6, "RPBE": null, "ωB97M-V": 10.1}, "spread_in_decades": 1.5}, {"celsius": 300, "log10_per_second": {"r²SCAN+rVV10": 11.6, "HSE06-D3(BJ)": 11.4, "rev-vdW-DF2": 11.7, "RPBE": null, "ωB97M-V": 10.5}, "spread_in_decades": 1.2}, {"celsius": 400, "log10_per_second": {"r²SCAN+rVV10": 11.7, "HSE06-D3(BJ)": 11.5, "rev-vdW-DF2": 11.8, "RPBE": null, "ωB97M-V": 10.8}, "spread_in_decades": 1.0}]}]}, "notes": ["A separate search over sites and conformers found no product of this equation alone that lies more than 0.05 eV below this path's."], "states": {"about": "All of these are r²SCAN+rVV10's, unless a key names another method. An atom's number is its place in the cell, and a bonded neighbour is any atom within about 1.3 times the sum of the covalent radii, which at a saddle can be a mere contact. Energies count from the surface before the step, with any arriving gas far away. An imaginary wavenumber is from DFT's curvature along a direction that the optimiser's model gave, so its size is a lower limit. Stiff vibrations are the harmonic ones above 1300 cm⁻¹, of the atoms around the reacting bonds alone. A slab's gap and edges are those of the whole thin slab at its k-points, surface states and underside included, so they aren't the material's own. Where a molecule has no bound empty level, its LUMO is a state of its box. The dipole is the whole cell's, and is positive where its positive end is on top.", "in_order": [{"state": "the surface before the step", "is": "a minimum", "lengths_Å": {"Hf112–O124": 2.02}, "stiff_vibrations_per_cm": [1476, 1495, 1498, 2995, 3062, 3070, 3721], "bonded_neighbours_Å": {"Hf112": "O119 1.90, O98 1.95, O114 1.98, O124 2.02, O105 2.35", "O124": "C123 1.42, Hf112 2.02"}, "bader_charges_e": {"Hf112": 2.68, "O124": -1.25}, "gap_eV": {"r²SCAN+rVV10": 5.55, "HSE06-D3(BJ)": 6.51}, "band_edges_from_the_vacuum_eV": {"r²SCAN+rVV10": {"highest_filled": -6.65, "lowest_empty": -1.1}, "HSE06-D3(BJ)": {"highest_filled": -7.47, "lowest_empty": -0.96}}, "dipole_e_Å": 0.39}, {"state": "the arriving gas", "is": "a molecule of H₂O", "lengths_Å": {"O128–H129": 0.96}, "stiff_vibrations_per_cm": [1642, 3811, 3913], "bonded_neighbours_Å": {"O128": "H129 0.96, H130 0.96", "H129": "O128 0.96"}, "bader_charges_e": {"O128": -1.13, "H129": 0.57}, "homo_lumo_gap_eV": {"r²SCAN+rVV10": 7.22, "HSE06-D3(BJ)": 7.97}}, {"state": "the adsorbed complex", "is": "a minimum off the path, the lowest that was found with the gas whole, which may lie at another site", "energy_eV": -0.93, "lengths_Å": {"O128–H129": 0.97, "O128–Hf112": 2.28, "H129–Hf112": 2.73}, "bonded_neighbours_Å": {"Hf112": "O119 1.89, O114 2.00, O124 2.01, O98 2.05, O128 2.28, O105 2.41", "O128": "H129 0.97, H130 0.98, Hf112 2.28", "H129": "O128 0.97"}, "bader_charges_e": {"Hf112": 2.72, "O128": -1.24, "H129": 0.61, "sum over the atoms from the gas": 0.02}, "gap_eV": {"r²SCAN+rVV10": 5.12, "HSE06-D3(BJ)": 6.12}, "dipole_e_Å": 0.14}, {"state": "the path's start", "is": "a minimum", "energy_eV": -0.8, "lengths_Å": {"H129–O124": 2.23, "Hf112–O128": 2.36, "O128–H129": 0.97, "Hf112–O124": 2.08}}, {"state": "the saddle", "is": "a saddle", "energy_eV": -0.59, "lengths_Å": {"H129–O124": 1.23, "Hf112–O128": 2.22, "O128–H129": 1.2, "Hf112–O124": 2.24}, "angles_deg": {"O128–H129–O124": 144, "Hf112–O124–H129": 75, "H129–O128–Hf112": 76, "O124–Hf112–O128": 62}, "imaginary_wavenumber_per_cm": 693, "bonded_neighbours_Å": {"Hf112": "O119 1.90, O98 1.97, O114 1.97, O128 2.22, O124 2.24, O105 2.39, H129 2.26", "O124": "H129 1.23, C123 1.43, Hf112 2.24", "O128": "H130 0.96, H129 1.20, Hf112 2.22", "H129": "O128 1.20, O124 1.23, Hf112 2.26"}, "bader_charges_e": {"Hf112": 2.71, "O124": -1.23, "O128": -1.26, "H129": 0.62}, "gap_eV": {"r²SCAN+rVV10": 5.64, "HSE06-D3(BJ)": 6.53}, "dipole_e_Å": 0.54}, {"state": "the path's end", "is": "a minimum", "energy_eV": -0.79, "lengths_Å": {"H129–O124": 0.98, "Hf112–O128": 2.06, "O128–H129": 1.95, "Hf112–O124": 2.35}, "bonded_neighbours_Å": {"Hf112": "O119 1.91, O114 1.97, O98 2.01, O128 2.06, O124 2.35, O105 2.39", "O124": "H129 0.98, C123 1.45, Hf112 2.35", "O128": "H130 0.96, Hf112 2.06", "H129": "O124 0.98"}, "bader_charges_e": {"Hf112": 2.72, "O124": -1.19, "O128": -1.29, "H129": 0.62}, "gap_eV": {"r²SCAN+rVV10": 5.57, "HSE06-D3(BJ)": 6.46}, "dipole_e_Å": 0.52}, {"state": "the surface after the step", "is": "a minimum", "lengths_Å": {"Hf112–O128": 2.04}, "stiff_vibrations_per_cm": [3728, 3846], "bonded_neighbours_Å": {"Hf112": "O119 1.90, O98 1.95, O114 1.97, O128 2.04, O105 2.35", "O128": "H130 0.96, Hf112 2.04"}, "bader_charges_e": {"Hf112": 2.68, "O128": -1.27}, "gap_eV": {"r²SCAN+rVV10": 5.57, "HSE06-D3(BJ)": 6.51}, "band_edges_from_the_vacuum_eV": {"r²SCAN+rVV10": {"highest_filled": -6.7, "lowest_empty": -1.12}, "HSE06-D3(BJ)": {"highest_filled": -7.52, "lowest_empty": -1.01}}, "dipole_e_Å": 0.4}, {"state": "the leaving gas", "is": "a molecule of CH₄O", "lengths_Å": {"H129–O124": 0.96}, "stiff_vibrations_per_cm": [1376, 1474, 1495, 1508, 2990, 3036, 3114, 3831], "bonded_neighbours_Å": {"O124": "H129 0.96, C123 1.42", "H129": "O124 0.96"}, "bader_charges_e": {"O124": -1.11, "H129": 0.56}, "homo_lumo_gap_eV": {"r²SCAN+rVV10": 6.43, "HSE06-D3(BJ)": 7.07}}]}, "structures": {"about": "Positions in Å of the reacting groups and the atoms that hold them, with the vacuum along +z. The slab is periodic in its plane, so two bonded atoms may be printed a cell apart. The minima and saddles are r²SCAN+rVV10's.", "the path's start": "O98 1.49 11.23 13.80; O105 4.76 11.52 14.15; Hf112 2.69 11.40 15.34; O114 2.98 13.37 15.39; O119 1.40 11.16 16.74; C123 2.51 8.42 15.64; O124 3.44 9.46 15.33; H125 2.31 8.39 16.72; H126 1.56 8.56 15.12; H127 2.92 7.45 15.34; O128 4.31 11.33 17.06; H129 4.44 10.37 17.09; H130 3.94 11.59 17.92", "the saddle": "O98 1.60 11.25 13.79; O105 4.73 11.67 14.20; Hf112 2.68 11.52 15.41; O114 2.88 13.48 15.50; O119 1.30 11.21 16.69; C123 2.46 8.36 15.68; O124 3.39 9.40 15.34; H125 2.18 8.43 16.74; H126 1.56 8.45 15.07; H127 2.92 7.39 15.49; O128 4.36 10.96 16.75; H129 4.02 9.91 16.26; H130 4.29 10.98 17.70", "the path's end": "O98 1.67 11.22 13.84; O105 4.70 11.68 14.20; Hf112 2.70 11.63 15.51; O114 2.84 13.60 15.47; O119 1.26 11.38 16.73; C123 2.14 8.36 15.64; O124 3.18 9.33 15.42; H125 1.71 8.48 16.64; H126 1.38 8.54 14.89; H127 2.54 7.35 15.52; O128 4.31 11.20 16.71; H129 3.78 9.40 16.20; H130 4.40 11.47 17.63"}, "run_times": ["search for the lowest product with the learned potential PET-MAD and D3(BJ), 2 runs (130 to 133 atoms): 715 to 799 s each on 16 vCPUs (AMD EPYC).", "first guesses at the step's saddles with the learned potential PET-MAD and D3(BJ), 2 runs (130 to 133 atoms): 317 to 924 s each on 16 vCPUs (AMD EPYC, Intel Xeon).", "relaxations with a learned potential, and not DFT, 3 runs (124 to 130 atoms): 35 to 53 s each on one shared H100.", "checks of the proposed structures with the learned potential PET-MAD and D3(BJ), 3 runs (130 to 133 atoms): 43 to 287 s each on 8 vCPUs (AMD EPYC, Intel Xeon).", "r²SCAN+rVV10 relaxation in our DFT code, with the learned potential PET-MAD choosing the steps, 16 runs (112 to 130 atoms): 32 to 334 s each on 16 vCPUs (AMD EPYC, Intel Xeon).", "r²SCAN+rVV10 single point in our DFT code, with a search for lower electronic states, 19 runs (112 to 130 atoms): 43 to 226 s each on 16 vCPUs (AMD EPYC, Intel Xeon).", "r²SCAN+rVV10 relaxation of a molecule in our DFT code, with the learned potential PET-MAD choosing the steps (21 atoms): 103 s on 16 vCPUs (AMD EPYC).", "r²SCAN+rVV10 single point of a molecule in our DFT code, with a search for lower electronic states (21 atoms): 54 s on 16 vCPUs (AMD EPYC).", "search for the step's paths with the learned potential PET-MAD and D3(BJ) (130 atoms): 4,048 s on 16 vCPUs (Intel Xeon).", "searches for saddles and their ends with a learned potential, and not DFT, 3 runs (130 atoms): 33 to 212 s each on one shared H100.", "turning groups about their bonds, with no energies: 3 s on 4 vCPUs (AMD EPYC).", "r²SCAN+rVV10 relaxation of a molecule in our DFT code, with the learned potential PET-MAD choosing the steps, 3 runs (3 to 6 atoms): 12 to 34 s each on 8 vCPUs (AMD EPYC).", "r²SCAN+rVV10 single point of a molecule in our DFT code, with a search for lower electronic states, 3 runs (3 to 6 atoms): 15 to 36 s each on 8 vCPUs (AMD EPYC).", "r²SCAN+rVV10 search for saddles and their ends in our DFT code, with the learned potential PET-MAD choosing the steps (130 atoms): 2,405 s on 16 vCPUs (Intel Xeon).", "rev-vdW-DF2 single point of a molecule in our DFT code, with a search for lower electronic states, 2 runs (3 to 6 atoms): 11 to 13 s each on 8 vCPUs (AMD EPYC).", "RPBE single point of a molecule in our DFT code, with a search for lower electronic states, 2 runs (3 to 6 atoms): 6 to 7 s each on 8 vCPUs (AMD EPYC).", "HSE06-D3(BJ) single point of a molecule in our DFT code, with a search for lower electronic states, 2 runs (3 to 6 atoms): 12 to 14 s each on 8 vCPUs (AMD EPYC).", "ωB97M-V single point of a molecule in our DFT code, with a search for lower electronic states, 2 runs (3 to 6 atoms): 34 to 165 s each on 8 vCPUs (AMD EPYC, Intel Xeon).", "rev-vdW-DF2 single point in our DFT code, with a search for lower electronic states (127 atoms): 81 s on 16 vCPUs (Intel Xeon).", "RPBE single point in our DFT code, with a search for lower electronic states (127 atoms): 50 s on 16 vCPUs (AMD EPYC).", "HSE06-D3(BJ) single point in our DFT code, with a search for lower electronic states (127 atoms): 12 s on one H200.", "ωB97M-V single point in our DFT code, with a search for lower electronic states (127 atoms): 28 s on one H200.", "rev-vdW-DF2 single points on 4 structures in our DFT code, with a search for lower electronic states (130 atoms): 245 s on 16 vCPUs (AMD EPYC).", "RPBE single points on 4 structures in our DFT code, with a search for lower electronic states (130 atoms): 166 s on 16 vCPUs (AMD EPYC).", "HSE06-D3(BJ) single points on 4 structures in our DFT code, with a search for lower electronic states (130 atoms): 54 s on one H200.", "ωB97M-V single points on 4 structures in our DFT code, with a search for lower electronic states (130 atoms): 163 s on one H200.", "r²SCAN+rVV10 force constants by finite differences in our DFT code, 5 runs (124 to 130 atoms): 560 to 1,714 s each on 16 vCPUs (AMD EPYC, Intel Xeon).", "r²SCAN+rVV10 force constants by finite differences in our DFT code, 2 runs (3 to 6 atoms): 35 to 66 s each on 8 vCPUs (AMD EPYC)."]}